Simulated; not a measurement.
{"formula": "Ce3Pt3Bi4", "space_group": "I-43d", "property": "Bader charges", "method": {"name": "r²SCAN+rVV10, with Bader's analysis of the density", "program": "our DFT code", "known_error": "In our tests on over 100 crystals, our DFT code's and VASP's mean charges of an element differed by 0.01 e in the median, and by about 0.3 e at most, in perchlorates, where our DFT code's match a calculation with all the electrons."}, "notes": ["A Bader charge is not an oxidation state: in a salt it's usually smaller, and in an alloy it also counts how the atoms share the space.", "Our own script averages the atoms' charges, and gives any maximum of the density on a bond between two like atoms of a non-metal or metalloid to those atoms.", "Electrons between the atoms, as in an electride, count as an atom's unless the density has a maximum there.", "The values leave out spin–orbit coupling.", "The remaining notes are on the crystal's structure and ground state.", "r²SCAN leaves the 4f electron of trivalent Ce at the Fermi level, which can make an insulator a metal. A partly filled 4f shell has several states in r²SCAN, and a calculation can end in one that is up to 0.1 eV per atom above the lowest."], "caution": "The crystal's structure or ground state is in some doubt; see the notes after the results.", "values": {"mean_charges_e": {"Ce": 1.55, "Pt": -1.28, "Bi": -0.2}, "mean_basin_volumes_Å3": {"Ce": 21.0, "Pt": 24.9, "Bi": 28.7}}, "structure": {"cell": {"a": 10.028}, "sites": [["Ce", "12a", 0.375, 0, 0.25], ["Pt", "12b", 0.875, 0, 0.25], ["Bi", "16c", 0.0865, 0.0865, 0.0865]], "relaxed_in": "r²SCAN+rVV10", "starting_structure": "a calculated one from the Materials Project"}, "ground_state": {"method": "r²SCAN+rVV10", "program": "our DFT code", "energy_above_hull_meV_per_atom": 9, "magnetic_order": "antiferromagnetic", "kind_of_order_is_decided_in_this_method": false}, "notes_on_the_results": {"notes": ["The remaining notes are on the crystal's structure and ground state.", "The magnetic order is undecided, since the lowest states are too close to rank with confidence. Only some starts reach its moments, and DFT often gives such a metal moments that the real one lacks, so this one's may not be real.", "In its magnetic order, a distortion shifts atoms by up to 0.01 Å, which is averaged out in the structure that is given."]}, "run_times": {"this_property": ["Our DFT code, r²SCAN+rVV10 single point with Bader charges (20 atoms, 6×6×6 k-mesh, spin-polarised): 26 min on 32 vCPUs (Intel Xeon)."]}}